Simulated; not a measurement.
{"formula": "Y2Rh12Ge7", "space_group": "P-6", "property": "electric field gradients and quadrupole couplings", "method": {"name": "r²SCAN", "program": "dft", "known_error": "In our tests on 74 crystals, 83 quadrupole couplings of various elements lay typically 10% from the measured ones, and within 25% four times in five, though small ones can be far off."}, "notes": ["The gradients are for atoms at rest. Vzz is the tensor's principal value of largest size. A coupling is the size of eQVzz/h, for the isotope's tabulated quadrupole moment Q (Stone, IAEA, INDC(NDS)-0833, 2021). A site's number counts its element's sites in the structure's order."], "caution": "Some of these results are doubtful; see the notes after them.", "structure": {"cell": {"a": 9.866, "c": 3.88}, "sites": [["Y", "1a", 0, 0, 0], ["Y", "1d", "1/3", "2/3", 0.5], ["Rh", "3j", 0.111, 0.397, 0], ["Rh", "3j", 0.3911, 0.2089, 0], ["Rh", "3k", 0.0488, 0.7736, 0.5], ["Rh", "3k", 0.5326, 0.0897, 0.5], ["Ge", "1e", "2/3", "1/3", 0], ["Ge", "3j", 0.0678, 0.6188, 0], ["Ge", "3k", 0.2628, 0.0418, 0.5]], "relaxed_in": "r²SCAN", "starting_structure": "a calculated one from the Alexandria database"}, "values": {"sites": {"Y1": {"Vzz_1e21_V_per_m2": 0.61, "asymmetry": 0.0}, "Y2": {"Vzz_1e21_V_per_m2": -2.04, "asymmetry": 0.0}, "Rh1": {"Vzz_1e21_V_per_m2": -4.76, "asymmetry": 0.28}, "Rh2": {"Vzz_1e21_V_per_m2": 3.81, "asymmetry": 0.22}, "Rh3": {"Vzz_1e21_V_per_m2": -4.33, "asymmetry": 0.14}, "Rh4": {"Vzz_1e21_V_per_m2": -3.04, "asymmetry": 0.86}, "Ge1": {"Vzz_1e21_V_per_m2": 10.4, "asymmetry": 0.0, "Vzz_axis": "along c", "isotope": "73Ge", "quadrupole_coupling_size_MHz": 49.3, "highest_NQR_line_MHz": 8.22}, "Ge2": {"Vzz_1e21_V_per_m2": 3.35, "asymmetry": 0.19, "Vzz_axis": "along c", "isotope": "73Ge", "quadrupole_coupling_size_MHz": 15.9, "highest_NQR_line_MHz": 2.64}, "Ge3": {"Vzz_1e21_V_per_m2": -3.76, "asymmetry": 0.45, "Vzz_axis": "at right angles to c (towards a neighbouring Rh)", "isotope": "73Ge", "quadrupole_coupling_size_MHz": 17.8, "highest_NQR_line_MHz": 2.92}}}, "ground_state": {"method": "r²SCAN", "program": "dft", "energy_above_hull_meV_per_atom": 0, "magnetic_order": "none"}, "notes_on_the_results": {"notes": ["By Löwdin's projections, Ge1's p orbital along the axis of Vzz holds 0.89 electrons, and the two across it 0.93 each on average; Ge2's p orbital along the axis of Vzz holds 0.95 electrons, and the two across it 0.96 each on average; Ge3's p orbital along the axis of Vzz holds 1.00 electrons, and the two across it 0.96 each on average. These counts move charge from anions to cations, so they compare only between sites with like neighbours, and to about 0.03 electron. In our tests an imbalance of under 0.2 electron followed the gradient poorly.", "At Y1, Y2, Rh1, Rh2, Rh3 and Rh4, a coarser mesh of k-points may change the gradient by up to a quarter, or by 0.04 × 10²¹ V/m² where it is small.", "Where the asymmetry is near 1, Vzz's sign and axis say little."]}, "run_times": {"this_property": ["r²SCAN single point with electric field gradients, 2 runs (21 atoms): 31 s (325 k-points) and 1.9 min (784 k-points) on 16 vCPUs (Intel Xeon).", "r²SCAN single point (21 atoms, 325 k-points): 45 s on 16 vCPUs (Intel Xeon).", "Together these used 51 vCPU-minutes."]}}